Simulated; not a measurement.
{"material": "amorphous SiO₂/largely crystalline HfO₂ with an oxide layer of 50% Ga and 50% Sn", "family": "dipole layers between amorphous silica and largely crystalline hafnia", "design": {"dopant": "Sn", "codopant": "Ga", "share": 50}, "added_cations_1e14_per_cm2": {"Ga": 3.63, "Sn": 3.63}, "method": "Learned potentials made this structure. NEP89 quenched the two films, and PET-MAD relaxed them, and then, with every mass set to 25 u, melted the middle of the stack at 5000 K, held it at 3200 K for 4.5 ps, cooled it to 1400 K in 9 ps and then to 100 K, and relaxed it. r²SCAN at 500 eV (PAW, Γ point, dipole correction) then relaxed it for up to 12 steps, towards 0.12 eV/Å. Atoms tagged 0 stayed where the potentials put them, and those tagged 2 moved as one body. The undoped stacks' and crystalline oxides' values were calculated beforehand in the DFT code, with the same PAW files. A threshold shift is the vacuum step of a blank, which is the same stack with a layer of HfO₂, less this stack's.", "check_against_measurements": "This method missed its check: for six elements, differences between mean shifts were 0.32 V off, where 0.25 was allowed and predicting no change gives 0.44. That supports a large change's direction, and not its size. The other quantities are unchecked. No measured shift was compared for Ga. No measured shift was compared for Sn.", "limits": "There is no silicon channel, gate metal or fixed charge, and the layer was put at the interface by hand. The potentials have no explicit long-range electrostatics. PET-MAD's energies favour large dipoles more than r²SCAN's do, so it probably exaggerates differences between layers. The slab's free faces can set its gap. The melt's height is fixed by an assumed volume for each oxide, which the added thickness mostly repeats.", "note": "This is one small glass. Its step scatters from glass to glass by 0.6 to 1.2 V, depending on the layer, so only the mean of many is a prediction. A state's shares are as the DFT code divides it among the atoms, and another division would give other shares.", "zero_of_the_shifts": "The blank only adds HfO₂ to HfO₂, which should shift nothing, yet its vacuum step lies 0.26 ± 0.05 V from that of the stack with no layer, for an unknown cause. So the zero of these shifts is unsure by about that much, and those from the blank were mostly more negative than the measured ones.", "threshold_shift_of_all_cells_V": {"mean": 0.035, "standard_error": 0.071, "cells": 122, "mean_from_the_stack_with_no_layer": 0.296}, "r2SCAN": {"vacuum_step_hafnia_less_silica_eV": -1.327, "slab_gap_eV": 3.09, "highest_filled_state_shares": {"Si": 0.0, "O": 0.95, "Hf": 0.05, "Sn": 0.0, "Ga": 0.0}, "lowest_empty_state_shares": {"Si": 0.01, "O": 0.56, "Hf": 0.07, "Sn": 0.26, "Ga": 0.09}, "threshold_shift_V": -0.066, "largest_force_left_eV_per_angstrom": 0.663, "dopants": {"Ga": {"effective_coordination_number": 4.31, "oxygen_bond_angstrom": 1.902, "share_of_its_oxygens_on_Si": 0.12, "share_of_its_oxygens_on_Hf": 0.69}, "Sn": {"effective_coordination_number": 5.07, "oxygen_bond_angstrom": 2.05, "share_of_its_oxygens_on_Si": 0.05, "share_of_its_oxygens_on_Hf": 0.82}}, "Si_O_Si_bridges": 47, "oxygens_on_one_Si": 3, "O_O_bonds": 0}, "structure_from_the_learned_potentials": {"cell_angstrom": [10.5, 10.5, 29.0], "elements": "Si O O O O O O O O O Si Si O Si O O O O O Si O O Si Si Si O O Si O O O O O Si Si Si Si O O O Si O Si O O Si O Si O O O O O O O Si Si O O Si O Si Si O O Si O O O O O Si Hf Hf O Hf Hf O O O Hf O Hf O O O O O O O O O O O Hf Hf O O O O O O O O O O O Hf O O O Hf O Hf Hf O Hf O O Hf O Hf Hf O O Hf O O Hf O O Hf Hf O Hf O O O Hf O Hf O O Hf O O O Sn Ga Sn O Ga O O O Ga O Sn O O O O O O Ga Sn", "tags": "0100100000001111101000011001101000111101010101101010101100100110000111101112121222122222222111221122211212211212121112121222111221112121111212211111111111111111111111", "positions_angstrom": [[1.001, 0.464, 6.251], [0.739, 9.168, 9.965], [0.733, 9.462, 5.624], [10.414, 1.648, 5.909], [2.645, 8.794, 11.758], [9.079, 9.995, 8.588], [3.467, 5.588, 7.463], [7.79, 6.24, 5.263], [2.524, 7.428, 5.638], [0.857, 7.606, 7.575], [3.625, 1.691, 6.714], [9.263, 5.832, 5.845], [7.296, 2.013, 14.52], [4.093, 9.433, 11.524], [5.99, 1.956, 12.246], [7.571, 3.9, 12.2], [7.184, 6.535, 11.672], [1.061, 4.887, 7.812], [8.594, 1.245, 12.237], [0.24, 6.236, 8.205], [2.949, 3.075, 7.201], [9.174, 3.035, 7.942], [0.988, 7.881, 5.973], [8.021, 5.183, 11.332], [3.039, 4.45, 11.35], [4.939, 6.402, 5.314], [7.831, 2.153, 5.884], [10.166, 1.026, 11.823], [0.239, 6.351, 9.783], [4.55, 7.909, 7.395], [0.251, 10.086, 12.339], [6.599, 3.22, 7.942], [0.977, 0.293, 7.856], [2.572, 4.368, 8.075], [7.471, 2.34, 11.761], [0.065, 10.389, 9.13], [0.382, 6.038, 11.351], [7.404, 8.949, 10.434], [10.41, 6.859, 5.253], [5.301, 8.436, 12.014], [3.802, 6.824, 6.43], [7.712, 2.323, 10.138], [9.294, 2.764, 6.319], [7.996, 4.81, 9.73], [5.089, 1.95, 6.047], [6.392, 7.768, 10.983], [2.989, 4.336, 9.69], [7.906, 3.385, 8.919], [1.534, 4.973, 11.718], [3.947, 0.714, 7.948], [1.647, 1.697, 15.577], [9.305, 6.053, 7.469], [10.414, 1.1, 10.212], [6.349, 5.993, 7.424], [4.028, 5.407, 12.242], [4.504, 1.815, 11.664], [7.565, 9.588, 8.918], [6.233, 4.165, 5.488], [0.543, 7.47, 12.078], [6.339, 5.727, 5.818], [6.504, 0.295, 8.693], [4.954, 0.488, 9.143], [1.045, 8.908, 11.544], [2.498, 0.951, 5.803], [7.126, 8.416, 7.899], [6.422, 2.822, 6.355], [9.533, 4.225, 5.593], [9.517, 5.408, 11.853], [5.638, 7.134, 9.698], [3.391, 2.953, 11.932], [4.436, 9.683, 9.953], [5.906, 7.376, 8.13], [3.986, 0.084, 17.747], [6.904, 5.507, 17.991], [9.772, 10.464, 16.043], [8.869, 7.052, 23.319], [5.239, 3.035, 19.636], [1.866, 8.306, 21.734], [3.53, 4.244, 19.954], [1.869, 0.332, 21.929], [3.618, 9.718, 22.218], [5.368, 8.306, 21.736], [3.03, 3.142, 16.19], [0.121, 5.902, 23.742], [3.618, 3.095, 23.689], [8.868, 5.58, 21.932], [0.118, 8.342, 23.691], [5.367, 3.056, 21.733], [7.114, 3.094, 23.688], [7.118, 8.345, 23.694], [3.62, 0.655, 23.743], [7.343, 6.947, 19.511], [0.443, 2.196, 12.588], [7.235, 9.482, 20.168], [3.618, 4.467, 22.218], [0.118, 9.717, 22.22], [5.169, 6.817, 18.151], [9.521, 1.474, 18.672], [0.119, 3.094, 23.687], [7.117, 0.655, 23.747], [1.869, 3.057, 21.733], [9.949, 4.721, 14.643], [0.107, 4.105, 20.045], [3.619, 5.904, 23.745], [2.005, 4.092, 14.693], [8.867, 8.306, 21.736], [5.37, 0.331, 21.928], [9.137, 7.942, 19.729], [1.754, 2.744, 17.949], [5.367, 5.581, 21.929], [5.184, 6.636, 15.213], [7.118, 9.717, 22.222], [0.343, 7.01, 19.57], [1.87, 7.052, 23.316], [7.71, 0.3, 18.616], [7.169, 1.341, 17.005], [5.679, 8.243, 19.585], [8.867, 0.33, 21.933], [0.433, 5.087, 17.104], [5.369, 1.802, 23.316], [5.631, 3.819, 17.79], [8.868, 1.803, 23.318], [5.368, 7.052, 23.318], [7.117, 5.906, 23.742], [3.732, 9.093, 19.78], [3.604, 6.843, 16.78], [1.914, 10.334, 18.02], [0.119, 0.655, 23.743], [1.869, 1.804, 23.316], [4.382, 1.607, 16.438], [0.039, 9.527, 20.136], [1.702, 8.609, 19.465], [7.117, 4.468, 22.218], [8.676, 4.507, 18.212], [0.119, 4.468, 22.217], [5.937, 9.607, 18.046], [6.984, 4.33, 20.057], [7.392, 4.548, 16.095], [8.774, 3.154, 19.661], [1.871, 5.582, 21.926], [0.465, 2.911, 14.395], [3.614, 8.346, 23.688], [8.867, 3.056, 21.734], [1.685, 4.509, 18.836], [4.611, 3.875, 14.994], [2.679, 6.554, 14.923], [4.734, 1.786, 10.065], [6.12, 8.275, 15.999], [8.183, 0.78, 15.486], [0.816, 6.018, 15.359], [8.9, 9.101, 18.09], [4.162, 5.505, 14.072], [10.361, 7.695, 15.419], [4.003, 0.384, 12.243], [7.133, 1.827, 19.74], [9.084, 8.582, 16.281], [4.237, 8.885, 16.378], [6.198, 2.911, 15.932], [7.595, 7.161, 16.765], [3.07, 4.916, 17.244], [7.584, 9.418, 15.308], [4.412, 1.332, 19.181], [2.184, 7.528, 17.868], [9.749, 2.516, 16.053], [9.227, 4.287, 16.414], [0.484, 1.154, 17.237]]}, "structure_after_r2SCAN": {"cell_angstrom": [10.5, 10.5, 29.0], "elements": "Si O O O O O O O O O Si Si O Si O O O O O Si O O Si Si Si O O Si O O O O O Si Si Si Si O O O Si O Si O O Si O Si O O O O O O O Si Si O O Si O Si Si O O Si O O O O O Si Hf Hf O Hf Hf O O O Hf O Hf O O O O O O O O O O O Hf Hf O O O O O O O O O O O Hf O O O Hf O Hf Hf O Hf O O Hf O Hf Hf O O Hf O O Hf O O Hf Hf O Hf O O O Hf O Hf O O Hf O O O Sn Ga Sn O Ga O O O Ga O Sn O O O O O O Ga Sn", "tags": "0100100000001111101000011001101000111101010101101010101100100110000111101112121222122222222111221122211212211212121112121222111221112121111212211111111111111111111111", "positions_angstrom": [[1.001, 0.464, 6.251], [0.72, 9.114, 9.941], [0.733, 9.462, 5.624], [10.414, 1.648, 5.909], [2.669, 8.742, 11.696], [9.079, 9.995, 8.588], [3.467, 5.588, 7.463], [7.79, 6.24, 5.263], [2.524, 7.428, 5.638], [0.857, 7.606, 7.575], [3.625, 1.691, 6.714], [9.263, 5.832, 5.845], [7.918, 2.625, 13.842], [4.084, 9.476, 11.524], [6.045, 1.803, 12.267], [7.272, 4.05, 12.05], [7.252, 6.633, 11.634], [1.061, 4.887, 7.812], [8.719, 1.213, 12.191], [0.24, 6.236, 8.205], [2.949, 3.075, 7.201], [9.174, 3.035, 7.942], [0.988, 7.881, 5.973], [7.95, 5.218, 11.214], [3.131, 4.527, 11.278], [4.939, 6.402, 5.314], [7.831, 2.153, 5.884], [10.275, 1.053, 11.743], [0.316, 6.331, 9.788], [4.55, 7.909, 7.395], [0.381, 10.129, 12.292], [6.599, 3.22, 7.942], [0.977, 0.293, 7.856], [2.572, 4.368, 8.075], [7.527, 2.422, 11.943], [0.072, 10.352, 9.107], [0.365, 5.989, 11.353], [7.413, 9.0, 10.438], [10.41, 6.859, 5.253], [5.315, 8.488, 12.02], [3.802, 6.824, 6.43], [7.804, 2.418, 10.234], [9.294, 2.764, 6.319], [7.944, 4.882, 9.615], [5.089, 1.95, 6.047], [6.403, 7.83, 10.968], [2.956, 4.304, 9.67], [7.906, 3.385, 8.919], [1.576, 4.943, 11.786], [3.947, 0.714, 7.948], [2.28, 2.242, 14.963], [9.305, 6.053, 7.469], [10.485, 1.089, 10.139], [6.349, 5.993, 7.424], [4.168, 5.65, 11.842], [4.554, 1.844, 11.68], [7.565, 9.588, 8.918], [6.233, 4.165, 5.488], [0.545, 7.436, 12.074], [6.339, 5.727, 5.818], [6.504, 0.295, 8.693], [4.964, 0.532, 9.148], [1.069, 8.882, 11.511], [2.498, 0.951, 5.803], [7.126, 8.416, 7.899], [6.422, 2.822, 6.355], [9.533, 4.225, 5.593], [9.489, 5.269, 11.699], [5.639, 7.174, 9.702], [3.532, 3.089, 11.994], [4.461, 9.728, 9.969], [5.906, 7.376, 8.13], [4.6, 0.624, 17.144], [7.546, 6.078, 17.424], [10.341, 11.041, 15.381], [9.514, 7.688, 22.708], [5.879, 3.606, 19.034], [2.51, 8.942, 21.123], [4.188, 4.839, 19.362], [2.513, 0.967, 21.318], [4.263, 10.354, 21.607], [6.012, 8.942, 21.125], [3.655, 3.662, 15.638], [0.766, 6.538, 23.131], [4.263, 3.731, 23.078], [9.513, 6.215, 21.322], [0.763, 8.978, 23.08], [6.011, 3.691, 21.122], [7.759, 3.73, 23.078], [7.762, 8.98, 23.083], [4.264, 1.291, 23.132], [7.984, 7.562, 18.918], [0.57, 2.303, 12.349], [7.872, 10.121, 19.542], [4.263, 5.103, 21.607], [0.763, 10.353, 21.61], [5.824, 7.398, 17.571], [10.135, 2.073, 18.016], [0.764, 3.73, 23.076], [7.762, 1.291, 23.136], [2.513, 3.693, 21.122], [10.602, 5.327, 14.095], [0.743, 4.703, 19.442], [4.264, 6.54, 23.134], [2.658, 4.684, 14.22], [9.512, 8.942, 21.125], [6.015, 0.966, 21.318], [9.754, 8.592, 19.124], [2.373, 3.284, 17.359], [6.012, 6.217, 21.318], [5.801, 7.117, 14.692], [7.762, 10.353, 21.612], [0.94, 7.655, 19.008], [2.514, 7.687, 22.705], [8.314, 0.911, 17.935], [7.815, 1.893, 16.253], [6.33, 8.849, 18.985], [9.512, 0.966, 21.322], [1.087, 5.678, 16.567], [6.014, 2.438, 22.705], [6.281, 4.388, 17.202], [9.513, 2.438, 22.707], [6.012, 7.688, 22.708], [7.761, 6.541, 23.132], [4.381, 9.717, 19.141], [4.227, 7.372, 16.254], [2.515, 10.893, 17.387], [0.764, 1.29, 23.132], [2.514, 2.44, 22.705], [5.028, 2.132, 15.834], [0.667, 10.174, 19.521], [2.324, 9.219, 18.886], [7.761, 5.104, 21.607], [9.323, 5.094, 17.613], [0.764, 5.103, 21.606], [6.577, 10.173, 17.404], [7.631, 4.94, 19.445], [8.044, 5.087, 15.503], [9.429, 3.746, 19.056], [2.516, 6.218, 21.315], [1.111, 3.482, 13.77], [4.259, 8.981, 23.077], [9.512, 3.692, 21.123], [2.336, 5.054, 18.247], [5.236, 4.4, 14.438], [3.301, 7.147, 14.39], [4.729, 1.83, 10.074], [6.717, 8.776, 15.451], [8.743, 1.225, 14.702], [1.45, 6.598, 14.817], [9.514, 9.726, 17.464], [4.652, 6.001, 13.58], [11.078, 8.308, 14.974], [3.912, 0.436, 12.218], [7.768, 2.438, 19.066], [9.69, 9.156, 15.672], [4.842, 9.422, 15.79], [6.82, 3.493, 15.345], [8.245, 7.714, 16.178], [3.738, 5.441, 16.683], [8.148, 9.905, 14.67], [5.054, 1.912, 18.552], [2.847, 8.041, 17.38], [10.441, 3.131, 15.432], [9.886, 4.867, 15.835], [1.081, 1.707, 16.585]]}, "run_times": ["melt and quench of 2 cells with the learned potential PET-MAD, 64 runs (166 atoms): 2,485 to 5,979 s each on 4 vCPUs (AMD EPYC, Intel Xeon).", "r²SCAN relaxation, 128 runs (166 atoms): 150 to 1,558 s each on 16 vCPUs (AMD EPYC, Intel Xeon).", "HSE06 single point, 4 runs (166 atoms): 434 to 637 s each on 16 vCPUs (AMD EPYC)."]}